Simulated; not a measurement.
{"formula": "Tl2Ba2CaCu2O8", "space_group": "I4/mmm", "property": "relaxed structure and ground state", "method": {"name": "revPBE", "program": "dft", "in_general": "The crystal is relaxed with density functional theory in a plane-wave PAW code, using revPBE, a GGA functional, with spin. DFT starts from a learned potential's guess (PET-MAD or PET-OMat) where that lies near the starting structure, and from the starting structure too where the guess goes far. A few collinear magnetic orders are tried wherever a moment survives, and the relaxation keeps the starting symmetry unless such an order lowers it. All this is at 0 K, for perfectly ordered crystals, without zero-point energy, spin–orbit coupling, a Hubbard U or long-range dispersion forces."}, "structure": {"cell": {"a": 3.929, "c": 30.664}, "sites": [["Tl", "4e", 0, 0, 0.2876], ["Ba", "4e", 0, 0, 0.116], ["Ca", "2a", 0, 0, 0], ["Cu", "4e", 0, 0, 0.4498], ["O", "4e", 0, 0, 0.2201], ["O", "4e", 0, 0, 0.3537], ["O", "8g", 0, 0.5, 0.0522]], "relaxed_in": "revPBE", "starting_structure": "a calculated one from the Materials Project", "before_relaxation": {"space_group": "I4/mmm", "cell": {"a": 3.889, "c": 30.404}, "sites": [["Tl", "4e", 0, 0, 0.2877], ["Ba", "4e", 0, 0, 0.1172], ["Ca", "2a", 0, 0, 0], ["Cu", "4e", 0, 0, 0.4494], ["O", "4e", 0, 0, 0.2193], ["O", "4e", 0, 0, 0.3544], ["O", "8g", 0, 0.5, 0.0521]]}}, "values": {"volume_Å3_per_atom": 15.78, "density_g_per_cm3": 6.87, "formation_energy_eV_per_atom": -1.362, "band_gap_eV": 0.0, "magnetic_order": "none"}, "notes_on_the_results": {"notes": ["Relaxed Tl₂Ba₂CaCu₂O₈: space group I4/mmm, 15 atoms in the primitive cell, 15.78 Å³ per atom, 6.87 g/cm³", "Neighbours: Tl has 6 O (1 at 2.03, 1 at 2.07 and 4 at 2.79 Å, the nearest two 180° apart). Ba has 9 O (4 at 2.77, 4 at 2.93 and 1 at 3.19 Å). Ca has 8 O at 2.53 Å [CaO₈ cube]. Cu has 4 O at 1.97 Å [CuO₄ square]. O1 has 5 Tl (1 at 2.07 and 4 at 2.79 Å) and 1 Ba at 3.19 Å. O2 has 1 Tl at 2.03 Å and 4 Ba at 2.93 Å. O3 has 2 Cu at 1.97 Å (176° apart), 2 Ca at 2.53 Å and 2 Ba at 2.77 Å. The shortest Cu–Cu distance is 3.08 Å, Ca–Cu 3.18 Å, Ba–Cu 3.43 Å, Ba–Ca 3.56 Å, Tl–Tl 3.61 Å, Ba–Ba 3.93 Å and Ca–Ca 3.93 Å.", "Formation energy: −1.362 eV per atom, from hcp Tl (space group P6_3/mmc), bcc Ba (space group Im-3m), fcc Ca (space group Fm-3m), fcc Cu (space group Fm-3m) and O₂ molecules.", "Magnetism: no moments.", "This is the lowest state found from nine collinear starts. On the structure relaxed from parallel spins, rougher runs with fewer k-points give the states these energies in meV per Cu, by the share of Cu–Cu pairs that are opposed: all at 3.08 Å and all at 3.93 Å (0.2 μB on Cu), −3.9; no moments, 0. With each relaxed and with the full k-points, the lowest of them loses its moments.", "Band gap (revPBE): none, so it is a metal. The density of states at the Fermi level, averaged over about 0.1 eV, is 0.14 per eV per atom."]}, "run_times": {"this_calculation": ["revPBE single point, 10 runs: from 10 s (15 atoms, 81 k-points, light settings) to 40 s (30 atoms, 64 k-points, spin-polarised, light settings) on 4 vCPUs (Intel Xeon), summing to 3.5 min.", "revPBE single point, 6 runs (30 atoms, spin-polarised): from 8 s (64 k-points, light settings) to 94 s (200 k-points) on 16 vCPUs, summing to 3.6 min.", "revPBE relaxation, 2 runs (15 atoms, 200 k-points, spin-polarised, 7 steps): 13 to 15 s each on 16 vCPUs (AMD EPYC).", "revPBE single point with band energies (15 atoms, 200 k-points, bands at 119 k-points): 9 s on 16 vCPUs (AMD EPYC).", "Together these used 81 vCPU-minutes."]}}